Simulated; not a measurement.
{"formula": "In3Sb5O12", "space_group": "I-43m", "property": "Bader charges", "method": {"name": "r²SCAN, with Bader's analysis of the density", "program": "our DFT code", "known_error": "In our tests on over 100 crystals, our DFT code's and VASP's mean charges of an element differed by 0.01 e in the median, and by about 0.3 e at most, in perchlorates, where our DFT code's match a calculation with all the electrons."}, "notes": ["A Bader charge is not an oxidation state: in a salt it's usually smaller, and in an alloy it also counts how the atoms share the space.", "Our own script averages the atoms' charges, and gives any maximum of the density on a bond between two like atoms of a non-metal or metalloid to those atoms.", "The values leave out spin–orbit coupling.", "The remaining notes are on the crystal's structure and ground state.", "The gap in r²SCAN is typically 20 to 30% too narrow, by our tests."], "values": {"mean_charges_e": {"In": 2.02, "Sb": 1.91, "O": -1.3}, "mean_basin_volumes_Å3": {"In": 11.9, "Sb": 20.8, "O": 13.1}}, "structure": {"cell": {"a": 10.582}, "sites": [["In", "12d", 0.25, 0.5, 0], ["Sb", "8c", 0.2412, 0.2412, 0.2412], ["Sb", "12e", 0.2836, 0, 0], ["O", "24g", 0.1027, 0.1027, 0.4028], ["O", "24g", 0.138, 0.138, 0.6607]], "relaxed_in": "r²SCAN", "starting_structure": "a calculated one from the Materials Project"}, "ground_state": {"method": "r²SCAN", "program": "our DFT code", "energy_above_hull_meV_per_atom": 6, "magnetic_order": "none"}, "run_times": {"this_property": ["Our DFT code, r²SCAN single point with Bader charges (40 atoms, 4×4×4 k-mesh): 62 s on 4 vCPUs (AMD EPYC)."]}}